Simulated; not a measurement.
{"formula": "PbAcO2I", "space_group": "P2_1/m", "property": "orbital make-up of the electronic states", "method": {"name": "r²SCAN+rVV10, with Löwdin's projections of the states", "program": "our DFT code", "known_error": "In our tests on 61 crystals, our DFT code and VASP agreed within 0.05 eV on a centre and 1 point on a share nine times in ten, but another choice of orbitals often changes a share by 10 to 60% of itself, and typically moves a centre by 0.1 eV, or by 0.3 for an early metal's d and 0.7 for a metal's p."}, "notes": ["Our DFT code projects the states on free atoms' orbitals, made orthogonal by Löwdin's method, and our own script averages over energy, so counts and shares are approximate.", "A shell's centre is the mean energy of the middle 80% of its filled states, over all its element's atoms, and its marks are the means around their 10% and 90% points. Its count includes its share of the bonds, so a formally empty shell has one too.", "What a shell has below the lowest energy that is counted, as in the 2s bands of N, O and F, is left out, so its count can be short.", "Energies are from the valence-band top, and states are counted down to −12 eV, or −17 for Pb 6s. A shell may have gaps between its marks, so its centre is a mean and needn't be a level. Weight in a distant band can pull a mark far out, and the centre too.", "The shares of the highest filled and the lowest empty state are means over any states that are degenerate with them. Those within 0.3 eV can differ, since a flatter band nearby can outweigh that state.", "The rest of the states lies in shells that aren't named, such as most elements' outer s, or in no orbital, as between the atoms. Most metals' empty p shells aren't projected on, so their neighbours' counts and shares take in part of that weight.", "The d shell of Ac is wide enough to take in part of the neighbours' states, so its weight in the filled states can be too high.", "The f shell of Ac is empty in the free atom, so its count is mixed in from other states, and its weight in the filled states depends much on the projection.", "r²SCAN puts the empty f levels of Ac too low, so their share of the lowest empty states can be too high.", "These states are calculated without spin–orbit coupling, which would split I 5p and Pb 6p.", "The remaining notes are on the crystal's structure and ground state.", "The gap in r²SCAN+rVV10 is typically 20 to 30% too narrow, by our tests.", "With spin–orbit coupling a gap in r²SCAN+rVV10 is usually too narrow, so it needn't be nearer the real one than the gap without."], "structure": {"cell": {"a": 7.786, "b": 4.296, "c": 8.392, "beta": 106.35}, "sites": [["Pb", "2e", 0.1481, 0.25, 0.416], ["Ac", "2e", 0.1635, 0.25, 0.9164], ["O", "2e", 0.0061, 0.25, 0.6239], ["O", "2e", 0.9849, 0.25, 0.118], ["I", "2e", 0.5499, 0.25, 0.7825]], "relaxed_in": "r²SCAN+rVV10", "starting_structure": "a calculated one from the Alexandria database"}, "values": {"filled_shells": {"Pb 6s": {"electrons_per_atom": 1.8, "centre_eV": -5.54, "lower_mark_eV": -7.1, "upper_mark_eV": -0.4}, "Pb 6p": {"electrons_per_atom": 1.1, "centre_eV": -2.42, "lower_mark_eV": -3.4, "upper_mark_eV": -0.6}, "Ac 6d": {"electrons_per_atom": 1.3, "centre_eV": -2.46, "lower_mark_eV": -5.6, "upper_mark_eV": -1.3}, "Ac 5f": {"electrons_per_atom": 0.5, "centre_eV": -2.18, "lower_mark_eV": -6.6, "upper_mark_eV": -0.8}, "O 2p": {"electrons_per_atom": 4.7, "centre_eV": -1.95, "lower_mark_eV": -3.8, "upper_mark_eV": -0.7}, "I 5p": {"electrons_per_atom": 5.3, "centre_eV": -1.73, "lower_mark_eV": -2.8, "upper_mark_eV": -0.8}}, "shares_within_0.3_eV_of_the_valence_band_top_percent": {"O 2p": 54, "Pb 6s": 21, "I 5p": 11, "Pb 6p": 8, "Ac 6d": 3, "Ac 5f": 2, "the rest": 2}, "shares_within_0.3_eV_of_the_conduction_band_bottom_percent": {"Pb 6p": 44, "Ac 6d": 18, "O 2p": 7, "Ac 5f": 6, "I 5p": 1, "the rest": 23}, "shares_of_the_highest_filled_state_percent": {"O 2p": 51, "Pb 6s": 22, "I 5p": 15, "Pb 6p": 4, "Ac 6d": 3, "Ac 5f": 2, "the rest": 2}, "shares_of_the_lowest_empty_state_percent": {"Pb 6p": 46, "O 2p": 8, "Ac 6d": 7, "Ac 5f": 7, "I 5p": 1, "the rest": 31}}, "ground_state": {"method": "r²SCAN+rVV10", "program": "our DFT code", "energy_above_hull_meV_per_atom": 47, "magnetic_order": "none"}, "run_times": {"this_property": ["Our DFT code, r²SCAN+rVV10 single point with density of states (10 atoms, 72 k-points, 728-point k-mesh for the density of states): 44 s on 16 vCPUs (Intel Xeon)."]}}